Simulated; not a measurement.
{"formula": "La4IrS3", "space_group": "I4/mmm", "property": "electric field gradients and quadrupole couplings", "method": {"name": "r²SCAN+rVV10", "program": "dft", "known_error": "These runs use's own PAW data, which differ from the ground state's."}, "notes": ["The gradients are for atoms at rest. Vzz is the tensor's principal value of largest size. A coupling is the size of eQVzz/h, for the isotope's tabulated quadrupole moment Q (Stone, IAEA, INDC(NDS)-0833, 2021). A site's number counts its element's sites in the structure's order.", "Spin–orbit coupling is left out, which can move the gradients at and beside Ir. In our tests it moved some heavy elements' by next to nothing, and Bi's in Bi₂Se₃ by over half."], "structure": {"cell": {"a": 5.967, "c": 11.682}, "sites": [["La", "4c", 0, 0.5, 0], ["La", "4e", 0, 0, 0.2385], ["Ir", "2a", 0, 0, 0], ["S", "2b", 0, 0, 0.5], ["S", "4d", 0, 0.5, 0.25]], "relaxed_in": "r²SCAN+rVV10", "starting_structure": "a guess, made by putting other elements into another crystal's structure, and relaxing or resizing it with learned potentials"}, "values": {"sites": {"La1": {"Vzz_1e21_V_per_m2": -1.18, "asymmetry": 0.4, "isotope": "139La", "quadrupole_coupling_size_MHz": 5.89, "highest_NQR_line_MHz": 1.24}, "La2": {"Vzz_1e21_V_per_m2": 2.46, "asymmetry": 0.0, "isotope": "139La", "quadrupole_coupling_size_MHz": 12.3, "highest_NQR_line_MHz": 2.63}, "Ir": {"Vzz_1e21_V_per_m2": 45.8, "asymmetry": 0.0, "Vzz_axis": "along c (towards a neighbouring La)", "isotope": "191Ir", "quadrupole_coupling_size_MHz": 903, "highest_NQR_line_MHz": 452}, "S1": {"Vzz_1e21_V_per_m2": 2.18, "asymmetry": 0.0, "isotope": "33S", "quadrupole_coupling_size_MHz": 3.66, "highest_NQR_line_MHz": 1.83}, "S2": {"Vzz_1e21_V_per_m2": -2.07, "asymmetry": 0.0, "isotope": "33S", "quadrupole_coupling_size_MHz": 3.48, "highest_NQR_line_MHz": 1.74}}}, "ground_state": {"method": "r²SCAN+rVV10", "program": "dft", "energy_above_hull_meV_per_atom": 42, "magnetic_order": "none"}, "notes_on_the_results": {"notes": ["By Löwdin's projections in the DFT code, Ir's d orbitals hold 8.07 electrons, and dxy + dx²−y² − (dxz + dyz)/2 − dz² is +0.08, with z along the axis of Vzz. These counts move charge from anions to cations, so they compare only between sites with like neighbours, and to about 0.03 electron. A positive imbalance makes Vzz more positive, but uneven p orbitals, which aren't counted, often outweigh it.", "The gradient at Ir is less sure than the known error says.", "At La1, La2, S1 and S2, a coarser mesh of k-points may change the gradient by up to a quarter, or by 0.04 × 10²¹ V/m² where it is small."]}, "run_times": {"this_property": ["r²SCAN+rVV10 single point with electric field gradients (8 atoms, 2,025 k-points): 34 s on 4 vCPUs (Intel Xeon).", "r²SCAN+rVV10 single point with electric field gradients on a coarser k-mesh as a check (8 atoms, 972 k-points): 36 s on 4 vCPUs (Intel Xeon).", "r²SCAN+rVV10 single point (8 atoms, 432 k-points): 23 s on 4 vCPUs (AMD EPYC).", "Together these used 6.2 vCPU-minutes."]}}